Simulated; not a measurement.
{"formula": "CsWH2Cl8", "space_group": "P-1", "property": "effective masses", "method": {"name": "r²SCAN+U+rVV10 without spin–orbit coupling or phonons, as the bare bands' conductivity masses, averaged over each edge's carriers at 300 K", "program": "The DFT code and BoltzTraP2 26.3.1"}, "notes": ["A carrier's mass is the harmonic mean over directions.", "The distance to the next band is the least at one k-point, among the states within 0.1 eV of the edge.", "Spin–orbit coupling on its heavy atoms can change the masses markedly.", "The moments are held in their order, which a real crystal may have lost at 300 K. Another order, even of nearly the same energy, can halve or double a heavy mass.", "Values are capped at 50 mₑ. A heavier mass is only rough, and the interpolation's noise can make it far too light.", "These masses can depend strongly on the U, and with the same U two codes differed by a quarter in one of our tests. Real carriers in such a crystal may hop as small polarons, which are left out.", "The remaining notes are on the crystal's structure and ground state.", "The magnetic orders were compared without spin–orbit coupling, which is strong on W, and can change which is lowest.", "r²SCAN+U+rVV10 can choose the wrong magnetic order, or give one to a crystal that really has none.", "A U can give moments to a compound with one d electron that really has none, as it does the metal SrVO₃, and VO₂, whose ions really pair."], "caution": "Some of these results are doubtful; see the notes after them.", "structure": {"cell": {"a": 6.311, "b": 6.208, "c": 8.819, "alpha": 91.59, "beta": 60.84, "gamma": 81.73}, "sites": [["Cs", "1a", 0, 0, 0], ["W", "1b", 0, 0, 0.5], ["H", "2i", 0.5404, 0.617, 0.2781], ["Cl", "2i", 0.0101, 0.3037, 0.6532], ["Cl", "2i", 0.3056, 0.1048, 0.242], ["Cl", "2i", 0.3074, 0.7883, 0.5423], ["Cl", "2i", 0.3316, 0.4486, 0.8892]], "relaxed_in": "r²SCAN+U+rVV10 (U = 3 eV on W)", "starting_structure": "a calculated one from the Alexandria database"}, "values": {"electron_mass_mₑ": 5.9, "electron_masses_by_direction_mₑ": {"along b": 2.3, "at 14° from c": 20, "at 14° from the normal to the bc plane": "over 50"}, "electron_density_of_states_mass_mₑ": 7.1, "effective_density_of_conduction_states_at_300_K_per_cm3": 4.7e+20, "distance_to_the_next_conduction_band_of_its_spin_eV": 0.02, "hole_mass_mₑ": 12, "hole_masses_by_direction_mₑ": {"at 10° from c": 5.8, "at 9° from the normal to the ac plane": 21, "at 9° from the normal to the bc plane": 37}, "hole_density_of_states_mass_mₑ": 7.8, "effective_density_of_valence_states_at_300_K_per_cm3": 5.5e+20, "distance_to_the_next_valence_band_of_its_spin_eV": 0.78}, "ground_state": {"method": "r²SCAN+U+rVV10", "program": "dft", "energy_above_hull_meV_per_atom": 5, "magnetic_order": "antiferromagnetic"}, "notes_on_the_results": {"notes": ["Electrons: 2.27 mₑ along b, 19.5 at 14° from c and 54 at 14° from the normal to the bc plane, with a harmonic mean of 5.87. Their density-of-states mass, with all bands and valleys, is 7.07 mₑ. At the edge's own wavevector, the next band of its spin lies 0.18 eV higher. Among the states within 0.1 eV of the edge, that vertical distance falls to about 0.02 eV.", "The magnetic cell is twice as large as the crystal's primitive cell. That folds the bands, so the next band can be the same one, brought from another wavevector.", "The remaining notes are on the crystal's structure and ground state.", "The crystal's relaxation moved far from the starting structure.", "The crystal's strongest bonds, judged by their lengths, formed layers before its relaxation, and now form a three-dimensional network.", "The gap in r²SCAN+U+rVV10 may be too narrow, but a U on Mo or W can also open a gap in a crystal that is really a metal."], "on_the_method": {"known_error": "We have no test on magnets or on bands as narrow as its electrons' and holes', whose masses depend strongly on the functional and the U, and whose real carriers often hop as small polarons."}}, "run_times": {"this_property": ["r²SCAN+U+rVV10 single point with band energies, 5 runs (24 atoms, 72 k-points, spin-polarised): from 25 s (bands at 50 k-points) to 2.2 min (bands at 320 k-points) on 16 vCPUs, summing to 6.0 min.", "BoltzTraP2, band interpolation and Boltzmann transport (24 atoms, 6 bands, 576 irreducible k-points): 5 s on 4 vCPUs (AMD EPYC).", "Together these used 97 vCPU-minutes."]}}